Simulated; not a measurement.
{"formula": "K2ScUTe4", "space_group": "P2/m", "property": "band gap", "method": {"name": "HSE06, without phonons or spin–orbit coupling", "program": "dft", "known_error": "We have no test on such magnets, and in our tests on four magnetic dioxides of actinides HSE06 missed the measured gap by 0.3 eV on average."}, "notes": ["Whether the gap is direct is judged in the zone of the magnetic cell, which is twice as large as the crystal's primitive cell and folds its bands.", "Spin–orbit coupling, which is left out, splits the 5f bands of uranium, and may change this gap markedly.", "HSE06 with spin–orbit coupling isn't set up here for magnets.", "The remaining notes are on the crystal's structure and ground state.", "A partly filled 5f shell has several states in r²SCAN, and a calculation can end in one that is up to 0.1 eV per atom above the lowest, with another gap and another ranking of the magnetic orders.", "The ground state's moments on uranium are the spins alone, without the orbital moments that spin–orbit coupling brings. The real moments on uranium, and their order, may be quite different, or they may vanish.", "r²SCAN+rVV10 can choose the wrong magnetic order, or give one to a crystal that really has none."], "caution": "Some of these results are doubtful; see the notes after them.", "values": {"band_gap_eV": 1.08, "gap_type": "direct", "least_direct_gap_eV": 1.08, "band_gap_with_spin_orbit_eV": null}, "structure": {"cell": {"a": 7.707, "b": 4.432, "c": 8.486, "beta": 107.44}, "sites": [["K", "1a", 0, 0, 0], ["K", "1e", 0.5, 0.5, 0], ["Sc", "1f", 0, 0.5, 0.5], ["U", "1g", 0.5, 0, 0.5], ["Te", "2m", 0.2195, 0, 0.7044], ["Te", "2n", 0.2455, 0.5, 0.2868]], "relaxed_in": "r²SCAN+rVV10", "starting_structure": "a calculated one from the Alexandria database"}, "ground_state": {"method": "r²SCAN+rVV10", "program": "dft", "energy_above_hull_meV_per_atom": 17, "band_gap_eV": 0.15, "band_gap_with_spin_orbit_eV": 0.0, "magnetic_order": "antiferromagnetic"}, "notes_on_the_results": {"notes": ["HSE06's state is the lower of two that were found with the d or f orbitals filled differently, by 2 meV per atom."]}, "run_times": {"this_property": ["HSE06 single point with band energies, with its SCF unconverged (16 atoms, 18 k-points, bands at 1 k-point, spin-polarised): 3.5 min on 16 vCPUs (Intel Xeon).", "HSE06 single point with band energies (16 atoms, 18 k-points, bands at 1 k-point, spin-polarised): 45 min on 16 vCPUs (AMD EPYC).", "HSE06 single point with band energies (16 atoms, 18 k-points, bands at 1 k-point, spin-polarised): 12 min on 32 vCPUs (AMD EPYC).", "PBEsol+U single point, 2 runs (16 atoms, 6 k-points, spin-polarised): 10 s to 2.3 min each on 4 vCPUs (AMD EPYC).", "PBEsol+U search for the lowest filling of the orbitals (16 atoms, 6 k-points, spin-polarised, light settings): 4.2 min on 4 vCPUs (AMD EPYC).", "Together these used 20 vCPU-hours."]}}